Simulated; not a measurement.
{"material": "amorphous ZnSnO₃", "defect": "interstitial F", "method": "These results are calculated by density functional theory, in the hybrid HSE06 unless a key names another functional. The film is modelled by 6 periodic cells, with no surface, which were chosen from 8 for a low energy and a wide gap. First the learned potential PET-MAD-S 1.6 quenched them from the melt at about 60 K/ps, with springs to keep hot anions from pairing. r²SCAN then aged each by keeping whichever of over 100 local disturbances lowered it, and r²SCAN+rVV10 relaxed it to zero stress. Plain r²SCAN then relaxed its atoms once more. Each site is a random hollow of a cell. The film only relaxes about the defect, and isn't melted or annealed with it, so an impurity that was there during growth may be bonded otherwise. The search can move the defect by a bond or more, and to another place at each charge. Our plane-wave PAW DFT code relaxed each charge at fixed volume and spin, first in r²SCAN (500 eV) from distorted starts and from the neighbouring charges' structures, and then in HSE06 (450 eV) from the best of those, at the k-point (¼, ¼, ¼), with Γ too for the band edges. Spin–orbit coupling and zero-point motion are left out. Charged cells have Kumagai and Oba's correction, and vertical levels that of Gake et al., both in our own code, with the film's dielectric constants from perturbation theory in r²SCAN, at Γ in one to three of its cells.", "known_error": "In our tests, mostly on vacancies, H and main-group guests in oxides and nitrides, a site's thermodynamic level in HSE06 moved by 0.05 eV in VASP at the same structures (root mean square), by 0.2 in a cell four times as large, and by 0.2 with 60% more starts, which moved a mean of six sites by 0.1. Most hardly moved, and a few by 1 eV or more. Those starts moved HSE06's vertical levels by 0.4 eV, and formation energies in both HSE06 and r²SCAN by 0.2, apart from two sites in Si₃N₄. Where we compared them, HSE06's gaps of such cells lay from about 1.5 eV under measured ones (SiO₂ and AlN) to about 1 over (Nb₂O₅), so whether a level near an edge is in a real film's gap isn't settled.", "check_against_measurements": "In HSE06, eleven vertical levels in amorphous oxides were 0.9 eV from measured absorption, photoemission and detrapping energies (root mean square), which misses our bar of 0.6, though an absorption also has the attraction that these leave out. The error in a change was 1.2 eV, against 2.1 for predicting none. HSE06's thermodynamic levels in two silicate glasses failed against redox potentials in melts: under 80% of pairs were in order, and changes were worse than predicting none. A melt compensates each charge and these cells don't, and the errors follow the defect's charge, by about 1 eV for each unit.", "definitions": "A level is the Fermi level at which two relaxed charges are equal in energy, whatever barrier lies between them. A vertical level keeps the atoms of its first charge, and has no attraction between electron and hole. Each method's edges are its own highest filled and lowest empty levels of the same cell with nothing added. They can be tail states, and they and the film's own traps can lie on the miscoordinated atoms that a fast quench leaves. U is the level at which a charge gains an electron less that at which it loses one. It is given only at sites where every carrier is on or beside the defect, so its mean needn't be the difference of the mean levels. A carrier counts as spread if under about half of it lies in a sphere of 15 atoms' volume. So small a cell can't hold a shallow, hydrogen-like state. A state with no unpaired electron is spin-restricted. Each method has its own state of each charge, which is the lowest that it found, except that one with a spread carrier has to be 0.7 eV lower to count, and one with a carrier trapped elsewhere 0.5 eV. Charges that weren't tried can be lower, as the film itself can trap further carriers. A bond is any contact within 0.45 Å of the covalent radii's sum that no third atom bridges at over 80°. Formation energies have the Fermi level at the method's own valence edge, and exchange atoms with F₂ molecules. They leave out what the glass itself gained, where undoing the defect shows a gain. An atom's spin or share is that in its Voronoi cell.", "charges_tried": ["0", "−1"], "site": "1 of 6", "place_angstrom": [4.48, 5.03, 8.85], "the_host_cells_atoms_by_number_of_bonds_in_r2scan": {"O": {"2": 1, "3": 37, "4": 25}, "Sn": {"4": 1, "5": 3, "6": 17}, "Zn": {"4": 13, "5": 8}}, "structure_before_relaxing_made_from_the_r2scan_host": {"lattice_angstrom": [[10.799, 0.252, 0.291], [0.252, 10.941, -0.074], [0.291, -0.074, 10.643]], "positions_angstrom": {"O1": [6.51, 0.92, 1.59], "O2": [8.51, 8.46, 8.79], "O3": [3.35, 7.03, 10.05], "O4": [1.83, 7.25, 5.17], "O5": [8.7, 5.5, 8.69], "O6": [9.95, 6.02, 1.6], "O7": [6.91, 10.3, 9.82], "O8": [4.83, 1.74, 10.33], "O9": [7.88, 2.51, 9.58], "O10": [3.38, 1.54, 7.78], "O11": [5.25, 3.6, 7.55], "O12": [9.6, 1.03, 5.96], "O13": [0.93, 9.76, 4.57], "O14": [3.6, 4.59, 0.73], "O15": [1.62, 7.01, 1.68], "O16": [9.94, 3.93, 10.55], "O17": [7.92, 3.6, 6.75], "O18": [5.85, 6.64, 6.92], "O19": [7.98, 9.49, 5.99], "O20": [0.37, 5.46, 3.86], "O21": [3.72, 10.07, 10.21], "O22": [7.04, 3.66, 1.33], "O23": [10.04, 3.41, 4.67], "O24": [1.67, 1.72, 10.28], "O25": [6.2, 4.75, 9.78], "O26": [8.6, 6.66, 6.14], "O27": [9.25, 11.02, 8.39], "O28": [8.6, 8.75, 1.28], "O29": [1.96, 3.29, 6.01], "O30": [10.8, 5.48, 7.01], "O31": [9.49, 2.58, 2.19], "O32": [4.8, 1.53, 5.27], "O33": [3.15, 5.47, 6.84], "O34": [3.21, 10.28, 5.42], "O35": [1.3, 3.38, 1.96], "O36": [5.71, 9.14, 1.21], "O37": [1.4, 10.39, 7.95], "O38": [10.59, 8.8, 6.87], "O39": [5.91, 4.59, 4.98], "O40": [3.18, 5.03, 4.1], "O41": [9.2, 10.91, 3.46], "O42": [5.79, 10.15, 3.89], "O43": [6.98, 7.64, 3.64], "O44": [5.98, 7.48, 9.57], "O45": [0.38, 8.91, 0.02], "O46": [1.98, 4.32, 9.0], "O47": [11.11, 6.68, 9.24], "O48": [5.64, 9.64, 7.41], "O49": [2.97, 8.11, 7.64], "O50": [1.06, 10.74, 1.96], "O51": [4.67, 7.82, 4.86], "O52": [1.94, 1.51, 4.16], "O53": [9.42, 0.45, 0.53], "O54": [4.78, 3.0, 2.86], "O55": [8.41, 5.19, 3.49], "O56": [4.76, 6.61, 2.02], "O57": [3.22, 8.94, 2.57], "O58": [7.09, 2.25, 4.18], "O59": [9.94, 8.42, 3.5], "O60": [6.85, 1.24, 7.35], "O61": [3.83, 0.55, 2.27], "O62": [10.58, 2.77, 7.88], "O63": [7.37, 6.58, 0.84], "Sn64": [2.48, 10.59, 3.38], "Sn65": [10.82, 4.52, 8.84], "Sn66": [9.68, 7.17, 7.73], "Sn67": [8.8, 1.93, 7.72], "Sn68": [8.12, 4.8, 10.51], "Sn69": [9.74, 9.96, 5.19], "Sn70": [7.51, 10.16, 7.87], "Sn71": [2.51, 0.41, 9.1], "Sn72": [6.2, 2.79, 5.97], "Sn73": [8.1, 1.92, 0.8], "Sn74": [10.1, 9.98, 1.9], "Sn75": [10.3, 4.42, 2.87], "Sn76": [1.59, 5.22, 5.44], "Sn77": [5.09, 10.94, 0.46], "Sn78": [5.5, 1.13, 3.38], "Sn79": [1.82, 8.97, 6.3], "Sn80": [7.45, 8.41, 10.55], "Sn81": [4.7, 6.2, 0.04], "Sn82": [5.17, 8.38, 2.98], "Sn83": [8.53, 7.08, 2.59], "Sn84": [4.56, 5.96, 5.49], "Zn85": [5.11, 9.93, 5.66], "Zn86": [2.45, 8.61, 0.64], "Zn87": [6.69, 4.13, 3.25], "Zn88": [0.41, 2.14, 5.58], "Zn89": [4.82, 8.05, 8.12], "Zn90": [9.0, 1.83, 4.1], "Zn91": [2.35, 6.45, 8.49], "Zn92": [0.93, 7.38, 3.45], "Zn93": [10.67, 10.22, 9.44], "Zn94": [3.22, 3.55, 7.62], "Zn95": [0.45, 1.55, 1.29], "Zn96": [11.11, 7.16, 0.51], "Zn97": [2.97, 1.35, 5.91], "Zn98": [5.0, 3.22, 0.96], "Zn99": [6.78, 5.19, 7.82], "Zn100": [5.9, 2.32, 8.89], "Zn101": [7.08, 7.7, 5.61], "Zn102": [2.95, 5.79, 2.3], "Zn103": [2.87, 3.06, 3.32], "Zn104": [9.0, 4.88, 5.54], "Zn105": [2.08, 3.57, 0.09], "F106": [4.48, 5.03, 8.85]}}, "gap_in_hse06_ev": 2.4, "gap_in_r2scan_ev": 1.2, "levels": [{"charges": "0/−1", "above_valence_edge_in_hse06_ev": 1.2, "below_conduction_edge_in_hse06_ev": 1.2, "above_valence_edge_in_r2scan_ev": 0.49, "notes_on_hse06": ["Here a carrier lies mainly on the film's atoms beyond the defect's first neighbours at charge 0, in a trap that the film has anyway or that the defect made."]}], "states_in_hse06": [{"charge": "0", "unpaired_electrons": 1, "carriers": "some trapped elsewhere in the film", "lowest_of_the_charges_tried_at_fermi_levels": "below 1.20 eV", "formation_energy_in_hse06_ev": -1.14, "formation_energy_in_r2scan_ev": -1.6, "bonds_of_the_added_F": "Sn at 2.01, Zn at 2.06 Å", "atoms_with_most_spin": [{"atom": "O15", "spin": 0.57, "from_the_added_atom_angstrom": 4.4, "bonds": "Zn at 1.92, Zn at 2.00, Zn at 2.01 Å"}, {"atom": "O3", "spin": 0.37, "from_the_added_atom_angstrom": 2.5, "bonds": "Zn at 1.96, Sn at 2.08, Zn at 2.14 Å"}], "unpaired_electrons_tried_in_either_method": [1], "starts": {"HSE06": 2, "r²SCAN": 14}, "largest_force_ev_per_angstrom": 0.042, "relaxed_positions_of_atoms_that_moved_over_0.15_angstrom": {"O3": [3.01, 7.13, 10.49], "O15": [1.57, 6.76, 1.72], "O44": [5.81, 7.56, 9.64], "Sn81": [4.55, 6.23, 0.0], "Zn85": [5.13, 10.17, 5.67], "Zn86": [2.37, 8.94, 0.68], "Zn89": [4.88, 7.97, 7.96], "Zn99": [6.6, 5.15, 7.94], "F106": [4.2, 5.62, 8.82]}}, {"charge": "−1", "unpaired_electrons": 0, "lowest_of_the_charges_tried_at_fermi_levels": "above 1.20 eV", "formation_energy_in_hse06_ev": 0.06, "formation_energy_in_r2scan_ev": -1.11, "correction_included_in_hse06_ev": 0.05, "bonds_of_the_added_F": "Sn at 2.04, Zn at 2.14 Å", "unpaired_electrons_tried_in_either_method": [0], "starts": {"HSE06": 1, "r²SCAN": 9}, "largest_force_ev_per_angstrom": 0.018, "relaxed_positions_of_atoms_that_moved_over_0.15_angstrom": {"O3": [3.1, 7.14, 10.25], "O15": [1.53, 7.08, 1.83], "O25": [6.24, 4.75, 9.96], "O33": [3.12, 5.43, 6.7], "Sn81": [4.51, 6.23, -0.03], "Zn85": [5.12, 10.11, 5.65], "Zn86": [2.38, 8.73, 0.74], "Zn99": [6.45, 5.19, 8.0], "F106": [4.26, 5.48, 8.77]}}]}